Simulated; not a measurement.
{"formula": "Sr4RhAg", "space_group": "C2/c", "property": "orbital make-up of the electronic states", "method": {"name": "r²SCAN, with Löwdin's projections of the states", "program": "our DFT code", "known_error": "In our tests on 61 crystals, our DFT code and VASP agreed within 0.05 eV on a centre and 1 point on a share nine times in ten, but another choice of orbitals often changes a share by 10 to 60% of itself, and typically moves a centre by 0.1 eV, or by 0.3 for an early metal's d and 0.7 for a metal's p."}, "notes": ["Our DFT code projects the states on free atoms' orbitals, made orthogonal by Löwdin's method, and our own script averages over energy, so counts and shares are approximate.", "A shell's centre is the mean energy of the middle 80% of its filled states, over all its element's atoms, and its marks are the means around their 10% and 90% points. Its count includes its share of the bonds, so a formally empty shell has one too.", "Energies are from the Fermi level, and states are counted down to −12 eV. A shell may have gaps between its marks, so its centre is a mean and needn't be a level. Weight in a distant band can pull a mark far out, and the centre too.", "Densities of states are of both spins, and are converged to about 5%, except beside narrow peaks and in dips. Those at the Fermi level are averaged over about 0.1 eV, so beside a steep edge they take in its tail.", "The rest of the states lies in shells that aren't named, such as most elements' outer s, or in no orbital, as between the atoms. Most metals' empty p shells aren't projected on, so their neighbours' counts and shares take in part of that weight.", "The empty d shell of Sr is projected on for the shares, and not for the counts.", "The d shell of Sr is wide enough to take in part of the neighbours' states, so its weight at the Fermi level can be too high."], "values": {"filled_shells": {"Rh 4d": {"electrons_per_atom": 9.0, "centre_eV": -1.75, "lower_mark_eV": -2.1, "upper_mark_eV": -1.2}, "Ag 4d": {"electrons_per_atom": 9.9, "centre_eV": -4.98, "lower_mark_eV": -5.1, "upper_mark_eV": -4.9}}, "states_at_the_fermi_level_per_eV_per_atom": 0.58, "mean_states_per_eV_per_atom_in_ranges_from_the_fermi_level": {"−1.5 to 0 eV": 0.65, "−0.3 to 0 eV": 0.49, "0 to 0.3 eV": 0.61, "0 to 1.5 eV": 0.95}, "shares_at_the_fermi_level_percent": {"Sr 4d": 62, "Rh 4d": 7, "Ag 4d": 1, "the rest": 31}, "states_at_the_fermi_level_per_eV_per_atom_of_its_element": {"Sr 4d": 0.54, "Rh 4d": 0.24, "Ag 4d": 0.02}}, "structure": {"cell": {"a": 9.98, "b": 14.594, "c": 7.001, "beta": 123.51}, "sites": [["Sr", "8f", 0.1184, 0.171, 0.092], ["Sr", "8f", 0.2123, 0.4398, 0.2786], ["Rh", "4e", 0, 0.0007, 0.25], ["Ag", "4e", 0, 0.6366, 0.25]], "relaxed_in": "r²SCAN", "starting_structure": "a calculated one from the Alexandria database"}, "ground_state": {"method": "r²SCAN", "program": "our DFT code", "energy_above_hull_meV_per_atom": 16, "magnetic_order": "none"}, "notes_on_the_results": {"notes": ["Within 1.5 eV of the Fermi level the density of states, per eV and atom and averaged over about 0.1 eV, is highest (1.27) at +1.05 eV. Within 1.5 eV of the Fermi level it is lowest (0.46) at −0.25 eV."]}, "run_times": {"this_property": ["Our DFT code, r²SCAN single point with density of states, 2 runs (12 atoms, 6×6×6 k-mesh, 11×11×11 k-mesh for the density of states): 92 s to 1.7 min each on 16 vCPUs (AMD EPYC).", "Of these, the runs added for the analysis of the shells (methods run: r²SCAN) used 25 vCPU-minutes.", "Of these, the runs added for the analysis of the Fermi level (methods run: r²SCAN) used 27 vCPU-minutes.", "A calculation may also rest on runs that weren't added for it."]}}